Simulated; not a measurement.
{"formula": "V2Rh3Pt4", "space_group": "C2/m", "property": "Bader charges", "method": {"name": "r²SCAN, with Bader's analysis of the density", "program": "our DFT code", "known_error": "In our tests on over 100 crystals, our DFT code's and VASP's mean charges of an element differed by 0.01 e in the median, and by about 0.3 e at most, in perchlorates, where our DFT code's match a calculation with all the electrons."}, "notes": ["A Bader charge is not an oxidation state: in a salt it's usually smaller, and in an alloy it also counts how the atoms share the space.", "Our own script averages the atoms' charges, and gives any maximum of the density on a bond between two like atoms of a non-metal or metalloid to those atoms.", "Electrons between the atoms, as in an electride, count as an atom's unless the density has a maximum there.", "The values leave out spin–orbit coupling."], "caution": "The crystal's structure or ground state is in some doubt; see the notes after the results.", "structure": {"cell": {"a": 8.647, "b": 3.846, "c": 8.137, "beta": 109.01}, "sites": [["V", "4i", 0.3304, 0, 0.7704], ["Rh", "2a", 0, 0, 0], ["Rh", "4i", 0.3288, 0, 0.4487], ["Pt", "4i", 0.0019, 0, 0.6711], ["Pt", "4i", 0.3319, 0, 0.1081]], "relaxed_in": "r²SCAN", "starting_structure": "a calculated one from the Alexandria database"}, "values": {"mean_charges_e": {"V": 1.37, "Rh": -0.16, "Pt": -0.56}, "mean_basin_volumes_Å3": {"V": 9.1, "Rh": 14.4, "Pt": 16.7}}, "ground_state": {"method": "r²SCAN", "program": "our DFT code", "energy_above_hull_meV_per_atom": 40, "magnetic_order": "ferromagnetic", "kind_of_order_is_decided_in_this_method": false}, "notes_on_the_results": {"notes": ["The remaining notes are on the crystal's structure and ground state.", "The magnetic order is undecided, since the lowest states are too close to rank with confidence. DFT often gives a metal weak moments that the real one lacks, so this one's may not be real."]}, "run_times": {"this_property": ["Our DFT code, r²SCAN single point with Bader charges (9 atoms, 720 k-points, spin-polarised): 1.9 min on 16 vCPUs (AMD EPYC)."]}}